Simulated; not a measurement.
{"formula": "Na3NdSc2Te6", "space_group": "C2/m", "property": "point defect", "of": {"defect": "Sc on Nd's site"}, "method": {"name": "r²SCAN+rVV10 supercell at one k-point, searched from several starting structures in PBEsol, corrected for its size, and set against HSE06's band edges", "program": "VASP 6.6.1, with our DFT code for the band edges and the permittivity, and pydefect 0.10.1 for the correction"}, "notes": ["Charges from +2 to −2 were calculated, in a supercell of 48 atoms whose images lie 11.7 Å apart. There, at one mean-value k-point, away from Γ, VASP relaxed 14 defect structures with PBEsol, and then, with r²SCAN+rVV10, the best at each charge that the defect held. A relaxation stops, often at its first step in the second functional, once it is predicted to gain under 4 meV more in the first or 8 meV in the second, and that gain is counted. One that runs out of steps may have up to 50 meV left. The size correction (after Kumagai and Oba) uses a static permittivity of 10.4 to 19.8 by axis.", "Where Sc has a partly filled d or f shell, its levels are less sure, since r²SCAN misplaces such a shell.", "An electron that might trap itself beside it wasn't sought. Only the nearest neighbours are listed, so longer bonds may be left out.", "The remaining notes are on the crystal's structure and ground state.", "Nd is calculated as trivalent, with its 4f electrons held in the core, so their moment and levels are left out. Its PAW file is pslibrary's, regenerated with an added f projector that was set by agreement with VASP.", "Without spin–orbit coupling, a narrow gap in r²SCAN+rVV10 of a compound of Sb, Te, Hg or Tl can be too wide as well as too narrow.", "With spin–orbit coupling a gap in r²SCAN+rVV10 is usually too narrow, so it needn't be nearer the real one than the gap without.", "The ground state's values with spin–orbit coupling are our DFT code's without it, plus the changes that VASP finds in r²SCAN, since our DFT code can't add it with our PAW files that hold 4f electrons in the core."], "caution": "The crystal's structure or ground state is in some doubt; see the notes after the results.", "values": {"host_band_gap_eV": 1.52, "stable_charges": [0], "transition_levels": [], "formation_energy_with_fermi_level_at_valence_band_top_eV": {"0": -0.08}, "formation_energy_with_fermi_level_in_mid_gap_eV": -0.08}, "structure": {"cell": {"a": 7.481, "b": 12.965, "c": 7.824, "beta": 108.7}, "sites": [["Na", "2a", 0, 0, 0], ["Na", "4g", 0, 0.3402, 0], ["Nd", "2d", 0, 0.5, 0.5], ["Sc", "4h", 0, 0.1679, 0.5], ["Te", "4i", 0.2237, 0, 0.7283], ["Te", "8j", 0.2468, 0.1761, 0.2702]], "relaxed_in": "r²SCAN+rVV10", "starting_structure": "a calculated one from the Alexandria database"}, "ground_state": {"method": "r²SCAN+rVV10", "program": "our DFT code", "energy_above_hull_meV_per_atom": 12, "magnetic_order_without_4f_moments": "none"}, "notes_on_the_results": {"notes": ["Aligned by the mean electrostatic potential, HSE06's valence-band top lies 0.20 eV below r²SCAN+rVV10's, and its conduction-band bottom 0.22 eV above r²SCAN+rVV10's, whose gap is 1.10 eV with the supercell's settings. These values leave out spin–orbit coupling, which narrows the ground state's gap by 0.28 eV. The 4f electrons of Nd are held in the core, so any band edge, level or trapping that they would bring is left out. Unless it is said below, a deep level stays put while those edges move, so its depth changes by that edge's shift.", "The defect is neutral at every Fermi level, with no level in the gap.", "At a charge of 0, it has 6 Te at 2.97 Å, where Nd had 6 Te at 3.14 Å.", "These energies put the crystal 12 meV per atom above its competing phases of other formulas, which is within the functional's error, so it is taken as level with them, which narrows the chemical potentials' range or fixes them.", "When neutral it costs about nothing, so it mixes freely with the host.", "The remaining notes are on the crystal's structure and ground state.", "The ground state's band edges weren't searched for again with spin–orbit coupling, so its gap with that may be too wide."], "on_the_method": {"known_error": "This sort of defect wasn't checked systematically, but donors' levels deeper than 0.1 eV were 0.4 eV from measured ones on average, and anion vacancies' 0.6 eV; formation energies were 0.5 eV off for Schottky and Frenkel pairs, nearly all in halides, and a like calculation of neutral oxygen vacancies was 0.8 eV off."}}, "run_times": {"this_property": ["Our DFT code, r²SCAN single point, 2 runs (12 atoms): 13 s (3×3×3 k-mesh) and 31 s (108 k-points) on 4 vCPUs (Intel Xeon).", "Our DFT code, r²SCAN single point with band energies (12 atoms, 3×3×3 k-mesh, bands at 69 k-points): 12 s on 16 vCPUs (Intel Xeon).", "Our DFT code, r²SCAN single point with band energies, 3 runs (12 atoms): from 18 s (3×3×3 k-mesh, bands at 15 k-points) to 25 s (3×3×3 k-mesh, bands at 32 k-points) on 4 vCPUs (Intel Xeon), summing to 62 s.", "Our DFT code, HSE06 single point with band energies (12 atoms, 45 k-points, bands at 4 k-points): 3.9 min on 16 vCPUs (Intel Xeon).", "Our DFT code, r²SCAN DFPT Γ-point phonons, permittivity and Born charges with their ground state (12 atoms, 45 k-points, 96-point k-mesh for the field's response in a reduced basis): 13 min on 16 vCPUs (AMD EPYC).", "Our DFT code, r²SCAN DFPT permittivity and Born charges with their ground state (12 atoms, 180 k-points, 640-point k-mesh for the field's response in a reduced basis): 23 min on 16 vCPUs (Intel Xeon).", "pydefect, finite-size charge corrections, 11 runs: 2 to 3 s each on 4 vCPUs, summing to 26 s.", "Its runs, timed or not, include those on the perfect crystal, and any on an element, but not those behind its hull of competing phases."]}}